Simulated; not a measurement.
{"formula": "Ca3AsN", "space_group": "Pnma", "property": "point defect", "of": {"defect": "V on Ca's site", "site": ["Ca", "4c", 0.0062, 0.25, 0.0396]}, "method": {"name": "r²SCAN supercell at one k-point, searched from several starting structures in PBEsol, relaxed in VASP, given its energies by single points in our DFT code, corrected for its size, and set against HSE06's band edges", "program": "VASP 6.6.1 for the supercells' structures, with our DFT code for their energies, our DFT code for the band edges and the permittivity, and pydefect 0.10.1 for the correction", "known_error": "Twenty-nine levels of Ti to Cu, nearly all in tetrahedral semiconductors, were 0.2 eV from measured ones on average, but both in gaps of over 3.5 eV were 0.8 too high; formation energies were 0.5 eV off for Schottky and Frenkel pairs, nearly all in halides, and a like calculation of neutral oxygen vacancies was 0.8 eV off. All those tests but the oxygen vacancies' had VASP's energies for the supercells, and not our DFT code's. The cells weren't relaxed again in our DFT code, which would usually change the energies only slightly. A capture's relaxation and emission peak are more sensitive to that."}, "notes": ["The remaining notes are on the crystal's structure and ground state.", "The gap in r²SCAN is typically 20 to 30% too narrow, by our tests."], "caution": "Some of these results are doubtful; see the notes after them.", "structure": {"cell": {"a": 6.699, "b": 9.502, "c": 6.701}, "sites": [["Ca", "4c", 0.0062, 0.25, 0.0396], ["Ca", "8d", 0.2186, 0.0204, 0.7186], ["As", "4c", 0.4834, 0.25, -0.0019], ["N", "4a", 0, 0, 0]], "relaxed_in": "r²SCAN", "starting_structure": "a measured one from the Crystallography Open Database"}, "values": {"host_band_gap_eV": 1.7, "stable_charges": [3, 2, 1, 0], "transition_levels": [{"charges": "+3/+2", "above_valence_band_eV": 0.14, "below_conduction_band_eV": 1.56}, {"charges": "+2/+1", "above_valence_band_eV": 0.92, "below_conduction_band_eV": 0.78}, {"charges": "+1/0", "above_valence_band_eV": 1.34, "below_conduction_band_eV": 0.36}], "formation_energy_with_fermi_level_at_valence_band_top_eV": {"+3": -0.43, "+2": -0.29, "+1": 0.63, "0": 1.97, "-1": 4.0}, "formation_energy_with_fermi_level_in_mid_gap_eV": 1.41, "growth_for_these_energies": {"favours_the_defect": "most", "chemical_potentials_from_elements_at_0_K_eV": {"V": -0.44, "Ca": -0.43}, "in_equilibrium_with": ["solid Ca₃As₂ from our own calculations", "solid V₂N from the Materials Project", "solid Ca₂VN₃ from the Materials Project"]}, "unpaired_electrons": {"+3": 0, "+2": 1, "+1": 2, "0": 3}, "capture_of_a_carrier": {"charge_before": 1, "captures": "hole", "zero_phonon_line_eV": 0.92, "relaxation_energy_eV": 0.73, "mean_phonon_energy_meV": 27, "huang_rhys_factor": 26.9, "classical_barrier_to_nonradiative_capture_eV": 0.01, "emission_peak_if_radiative_eV": null, "emission_width_at_300_K_eV": null}}, "ground_state": {"method": "r²SCAN", "program": "our DFT code", "energy_above_hull_meV_per_atom": 0, "magnetic_order": "none"}, "notes_on_the_results": {"notes": ["Charges from +3 to −1 were calculated, in a supercell of 60 atoms whose images lie 9.5 Å apart. There, at one mean-value k-point, away from Γ, VASP relaxed 27 defect structures with PBEsol, and then, with r²SCAN, the best at each charge that the defect held. A relaxation stops, often at its first step in the second functional, once it is predicted to gain under 4 meV more in the first or 8 meV in the second, and that gain is counted. One that runs out of steps may have up to 50 meV left. The size correction (after Kumagai and Oba) uses a static permittivity of 23 to 26 by axis. Of two sites it is on the one that is lowest at a charge of +3, by 0.09 eV in PBEsol. Its other charges were started only there, and on another site its levels may differ.", "Aligned by the mean electrostatic potential, HSE06's valence-band top lies 0.32 eV below r²SCAN's, and its conduction-band bottom 0.13 eV above r²SCAN's, whose gap is 1.25 eV with the supercell's settings. Unless it is said below, a deep level stays put while those edges move, so its depth changes by that edge's shift.", "The formation energies and levels are from single points in our DFT code with r²SCAN, at the same k-point, on the structures that VASP relaxed: the perfect cell's and the defect's at charges of +3, +2, +1, 0 and −1. The elements' energies are our DFT code's too, as the chemical potentials are. The structures, the spins, the orbitals that decide which states count and the relaxation that follows a capture are VASP's. So are r²SCAN's own gap and band edges above.", "No negative state was found to be stable in the gap (though the crossing (0/−1) lies only 0.33 eV inside the conduction band).", "At a charge of +3, it has 2 N at 1.78 Å and 2 As at 2.51 Å, where Ca had 2 N at 2.39 Å and 2 As at 3.10 to 3.21 Å, and lies 0.6 Å off the site, and 2 N atoms have moved 0.8 Å towards the defect's site. At a charge of +2, with one unpaired electron and 86% of the atoms' spin on one V, it has 2 N at 1.83 Å and 2 As at 2.66 to 2.69 Å, where Ca had 2 N at 2.39 Å and 2 As at 3.10 to 3.21 Å, and lies 0.5 Å off the site. At a charge of +1, with two unpaired electrons and 85% of the atoms' spin on one V, it has 2 N at 1.89 Å and 1 As at 2.64 Å, where Ca had 2 N at 2.39 Å and 2 As at 3.10 to 3.21 Å (of which 1 As is now 3.50 Å away), and lies 0.3 Å off the site. At a charge of 0, with three unpaired electrons and 85% of the atoms' spin on one V, it has 2 N at 1.97 Å and 1 As at 3.07 Å, where Ca had 2 N at 2.39 Å and 2 As at 3.10 to 3.21 Å (of which 1 As is now 3.43 Å away).", "At a charge of +1 the defect can capture a hole from the valence-band top, which frees 0.92 eV. The atoms then move, by 6.1 amu^½ Å in mass-weighted distance, and give 0.73 eV to phonons, so the emission peaks at 0.19 eV. Of that relaxation, 0.16 eV is the correction for the cell's size, mostly for the ions' polarisation beyond it. The motion and its forces are only those within the cell. By the forces that set off that motion, the phonons' mean energy is 27 meV, and so the Huang–Rhys factor is 27. That makes the band 0.33 eV wide at half its height in the cold, and 0.48 eV at 300 K. The two states' parabolas cross 0.01 eV up, which is the classical barrier to capture without light. Any error in HSE06's gap passes into these energies. Stiff modes rule the phonons' mean energy, so the Huang–Rhys factor is a lower bound. This isn't the light of a transition within V's own d or f shells, which wasn't calculated. By these energies so much of what the capture frees goes to phonons that it would hardly give light, so its peak and width are only for information. In our tests in GaN, this method's emission peaks were 0.15 to 0.9 eV too low.", "At a charge of +3 at least one starting structure didn't settle, or rearranged the whole cell, and is left out. Where V has a partly filled d or f shell, its levels are less sure, since r²SCAN misplaces such a shell. That near the valence-band top, and at so high a charge, (+3/+2) may not lie in the gap at all, given the error of the correction for the cell's size.", "N₂ is taken as no richer than at 1000 K and 1 bar, and all else is at 0 K. With the Fermi level less than 0.14 eV above the valence-band top its energy is below zero, so it would form until it had pushed the Fermi level back.", "At a charge of −1, where it isn't stable, the last carriers may be the band's own, which only so small a cell holds near the defect. The level (+3/+2) lies inside r²SCAN's own valence band, and would leave the gap if it moved with that edge to HSE06's. Only the nearest neighbours are listed, so longer bonds may be left out."]}, "run_times": {"this_property": ["Our DFT code, r²SCAN single point (20 atoms, 24 k-points): 12 s on 4 vCPUs (Intel Xeon).", "Our DFT code, HSE06 single point (20 atoms, 32 k-points): 69 s on 32 vCPUs (Intel Xeon).", "Our DFT code, r²SCAN single point with band energies (20 atoms, 54 k-points, bands at 4 k-points): 23 s on 4 vCPUs (Intel Xeon).", "Our DFT code, r²SCAN DFPT Γ-point phonons, permittivity and Born charges with their ground state (20 atoms, 72 k-points, further k-points of its own for the field's response): 3.4 min on 16 vCPUs (AMD EPYC).", "pydefect, finite-size charge corrections, 29 runs: 2 to 3 s each on 4 vCPUs, summing to 69 s.", "Our DFT code, r²SCAN single point, 6 runs (60 atoms, 1 k-point): from 34 s (charged cell) to 2.7 min (spin-polarised, charged cell) on 4 vCPUs (Intel Xeon), summing to 11 min.", "Its runs, timed or not, include those on the perfect crystal, and any on an element, but not those behind its hull of competing phases."]}}